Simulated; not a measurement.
{"formula": "P", "space_group": "Imma", "property": "orbital make-up of the electronic states", "method": {"name": "r²SCAN, with Löwdin's projections of the states", "program": "our DFT code", "known_error": "In our tests on 61 crystals, our DFT code and VASP agreed within 0.05 eV on a centre and 1 point on a share nine times in ten, but another choice of orbitals often changes a share by 10 to 60% of itself, and typically moves a centre by 0.1 eV, or by 0.3 for an early metal's d and 0.7 for a metal's p."}, "notes": ["Our DFT code projects the states on free atoms' orbitals, made orthogonal by Löwdin's method, and our own script averages over energy, so counts and shares are approximate.", "A shell's centre is the mean energy of the middle 80% of its filled states, over all its element's atoms, and its marks are the means around their 10% and 90% points. Its count includes its share of the bonds, so a formally empty shell has one too.", "Energies are from the Fermi level, and states are counted down to −17 eV. A shell may have gaps between its marks, so its centre is a mean and needn't be a level. Weight in a distant band can pull a mark far out, and the centre too.", "Densities of states are of both spins, and are converged to about 5%, except beside narrow peaks and in dips. Those at the Fermi level are averaged over about 0.1 eV, so beside a steep edge they take in its tail.", "The rest of the states lies in shells that aren't named, such as most elements' outer s, or in no orbital, as between the atoms."], "caution": "The crystal's structure or ground state is in some doubt; see the notes after the results.", "structure": {"cell": {"a": 3.4, "b": 5.05, "c": 3.734}, "sites": [["P", "4e", 0, 0.25, 0.0524]], "relaxed_in": "r²SCAN", "starting_structure": "a calculated one from the Open Quantum Materials Database"}, "values": {"filled_shells": {"P 3p": {"electrons_per_atom": 3.3, "centre_eV": -5.45, "lower_mark_eV": -11.8, "upper_mark_eV": -1.8}}, "states_at_the_fermi_level_per_eV_per_atom": 0.071, "mean_states_per_eV_per_atom_in_ranges_from_the_fermi_level": {"−1.5 to 0 eV": 0.2, "−0.3 to 0 eV": 0.057, "0 to 0.3 eV": 0.12, "0 to 1.5 eV": 0.41}, "shares_at_the_fermi_level_percent": {"P 3p": 77, "the rest": 23}, "states_at_the_fermi_level_per_eV_per_atom_of_its_element": {"P 3p": 0.055}}, "ground_state": {"method": "r²SCAN", "program": "our DFT code", "energy_above_hull_meV_per_atom": 116, "magnetic_order": "none"}, "notes_on_the_results": {"notes": ["Within 1.5 eV of the Fermi level the density of states, per eV and atom and averaged over about 0.1 eV, is highest (0.70) at the upper end of that range. Within 1.5 eV of the Fermi level it is lowest (0.056) at −0.15 eV.", "The remaining notes are on the crystal's structure and ground state.", "The crystal lies 116 meV per atom above another structure of this formula, in space group P2/c, whose strongest bonds, judged by their lengths, form layers."]}, "run_times": {"this_property": ["Our DFT code, r²SCAN single point with density of states (2 atoms, 14×14×14 k-mesh, 26×26×26 k-mesh for the density of states): 26 s on 4 vCPUs (Intel Xeon)."]}}